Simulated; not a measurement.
{"material": "amorphous Ba₀.₅Zn₀.₅O₀.₇₃N₀.₁₈ on GaN", "family": "amorphous insulators on GaN and silicon carbide", "design": {"channel": "GaN", "host": "Ba", "guest": "Zn", "share": 0.5, "nitrogen": 0.2}, "what": "one periodic stack of amorphous Ba₀.₅Zn₀.₅O₀.₇₃N₀.₁₈ and GaN(0001), with two interfaces", "formula": "Ba30Ga120Zn30H18N132O51", "method": "Quenched from the melt with the learned potential PET-MAD, and partly relaxed in r²SCAN with the channel's inner planes held. The barriers use this stack's line-up, HSE06 edges for the channel, and dielectric-dependent PBE0 edges for the vibrating glass. The channel is two mirrored halves, whose backs are capped with hydrogen and face each other across a gap.", "check_against_measurements": {"summary": "Barriers for holes were compared with 18 photoemission values from three groups, mostly of simple oxides on GaN. A change of insulator within one group's values was 0.63 eV off, against 1.03 eV for predicting no change, but among the metal oxides alone it was hardly better than predicting no change. Barriers for electrons failed the same check (1.6 eV off, no better than no change), and oxynitrides, the interface's own dipole and the other properties are unchecked.", "properties": {"barrier for holes": {"bar": "missed, with an error in a change of 0.63 eV, where 0.5 was allowed and predicting no change gives 1.03", "least_change_taken_as_resolved": "0.65 eV"}}, "failed": {"barrier for electrons": "an error in a change of 1.63 eV, against a bar of 0.50 and 1.60 for predicting no change"}}, "known_limit": "Against 12 measured cases on GaN and SiC, ten of this method's conduction edges were within about 0.8 eV, as often high as low. MgO's was about 3 eV too low, and that of an oxide of Al and Ti 1.5 eV too high. So a change in the barrier for electrons between insulators was no better than predicting none.", "caveats": ["By our own rule, a cell is partly crystallised if its cations' strongest Bragg peak is over half a perfect crystal's. Glassy ones have 0.15 to 0.4 of it, and some lie between.", "The hybrid's gaps of these glasses can miss those of real films by about 2 eV either way. Silica's is 9.9 eV against a measured 8.9 (Afanas'ev and Stesmans, 2000), and MgO's barriers on GaN are 2.3 eV for holes and 0.1 for electrons, against a measured 1.2 and 2.8 (Supardan and colleagues, 2019)."], "against_photoemission": "This very pair wasn't compared. In the check's ZnO on GaN, the barrier for holes is 0.71 eV below one group's measured value. Nitrogen moves the valence edge, and this design may miss by another amount.", "quench_ps": 13.8, "partly_crystallised": false, "strongest_bragg_peak_of_the_cations": 0.149, "barriers_ev": {"electrons": 0.932, "holes": -0.935}, "r2scan_gap_at_one_k_point_ev": 0.603, "largest_force_left_ev_angstrom": 0.058, "structure_from_learned_potential": {"lattice_angstrom": [[9.567, 5.524, 0.0], [-9.567, 5.524, 0.0], [0.0, 0.0, 53.673]], "sites_fractional": [["Ga", 0.9984, 0.5, 0.5144], ["Ga", 0.1733, 0.8311, 0.5256], ["Ga", 0.0017, 0.0006, 0.5163], ["Ga", 0.165, 0.3322, 0.5241], ["Ga", 0.333, 0.6656, 0.5138], ["Ga", 0.3383, 0.1676, 0.5251], ["Ga", 0.5017, 0.5039, 0.5253], ["Ga", 0.6722, 0.8355, 0.5231], ["Ga", 0.5018, 0.0027, 0.5256], ["Ga", 0.6627, 0.3353, 0.525], ["Ga", 0.8372, 0.6707, 0.5246], ["Ga", 0.8296, 0.1711, 0.5249], ["N", 0.1659, 0.6666, 0.5087], ["N", 0.3345, 0.9987, 0.5117], ["N", 0.1695, 0.1688, 0.5109], ["N", 0.3299, 0.4962, 0.5105], ["N", 0.5022, 0.8347, 0.5111], ["N", 0.4982, 0.3363, 0.5111], ["N", 0.6716, 0.6691, 0.511], ["N", 0.8359, 0.0064, 0.5109], ["N", 0.6644, 0.1685, 0.5115], ["N", 0.8326, 0.5029, 0.5111], ["N", 0.0061, 0.8341, 0.5114], ["N", 0.9996, 0.3329, 0.5106], ["Ga", 0.1664, 0.6688, 0.4721], ["Ga", 0.3341, 0.0006, 0.4755], ["Ga", 0.1698, 0.1683, 0.4741], ["Ga", 0.3338, 0.4965, 0.4738], ["Ga", 0.5035, 0.8375, 0.4739], ["Ga", 0.4995, 0.3334, 0.4752], ["Ga", 0.6667, 0.6662, 0.475], ["Ga", 0.8321, 0.001, 0.474], ["Ga", 0.6658, 0.1673, 0.4753], ["Ga", 0.8292, 0.4997, 0.4739], ["Ga", 0.0007, 0.8312, 0.4743], ["Ga", 0.9998, 0.3303, 0.4738], ["N", 0.0, 0.5, 0.4624], ["N", 0.1667, 0.8333, 0.4624], ["N", 0.0, 0.0, 0.4624], ["N", 0.1667, 0.3333, 0.4624], ["N", 0.3333, 0.6667, 0.4624], ["N", 0.3333, 0.1667, 0.4624], ["N", 0.5, 0.5, 0.4624], ["N", 0.6667, 0.8333, 0.4624], ["N", 0.5, 0.0, 0.4624], ["N", 0.6667, 0.3333, 0.4624], ["N", 0.8333, 0.6667, 0.4624], ["N", 0.8333, 0.1667, 0.4624], ["Ga", 0.0, 0.5, 0.426], ["Ga", 0.1667, 0.8333, 0.426], ["Ga", 0.0, 0.0, 0.426], ["Ga", 0.1667, 0.3333, 0.426], ["Ga", 0.3333, 0.6667, 0.426], ["Ga", 0.3333, 0.1667, 0.426], ["Ga", 0.5, 0.5, 0.426], ["Ga", 0.6667, 0.8333, 0.426], ["Ga", 0.5, 0.0, 0.426], ["Ga", 0.6667, 0.3333, 0.426], ["Ga", 0.8333, 0.6667, 0.426], ["Ga", 0.8333, 0.1667, 0.426], ["N", 0.1667, 0.6667, 0.414], ["N", 0.3333, 1.0, 0.414], ["N", 0.1667, 0.1667, 0.414], ["N", 0.3333, 0.5, 0.414], ["N", 0.5, 0.8333, 0.414], ["N", 0.5, 0.3333, 0.414], ["N", 0.6667, 0.6667, 0.414], ["N", 0.8333, 1.0, 0.414], ["N", 0.6667, 0.1667, 0.414], ["N", 0.8333, 0.5, 0.414], ["N", 0.0, 0.8333, 0.414], ["N", 1.0, 0.3333, 0.414], ["Ga", 0.1667, 0.6667, 0.3776], ["Ga", 0.3333, 1.0, 0.3776], ["Ga", 0.1667, 0.1667, 0.3776], ["Ga", 0.3333, 0.5, 0.3776], ["Ga", 0.5, 0.8333, 0.3776], ["Ga", 0.5, 0.3333, 0.3776], ["Ga", 0.6667, 0.6667, 0.3776], ["Ga", 0.8333, 1.0, 0.3776], ["Ga", 0.6667, 0.1667, 0.3776], ["Ga", 0.8333, 0.5, 0.3776], ["Ga", 0.0, 0.8333, 0.3776], ["Ga", 1.0, 0.3333, 0.3776], ["N", 0.0, 0.5, 0.3657], ["N", 0.1667, 0.8333, 0.3657], ["N", 0.0, 0.0, 0.3657], ["N", 0.1667, 0.3333, 0.3657], ["N", 0.3333, 0.6667, 0.3657], ["N", 0.3333, 0.1667, 0.3657], ["N", 0.5, 0.5, 0.3657], ["N", 0.6667, 0.8333, 0.3657], ["N", 0.5, 0.0, 0.3657], ["N", 0.6667, 0.3333, 0.3657], ["N", 0.8333, 0.6667, 0.3657], ["N", 0.8333, 0.1667, 0.3657], ["Ga", 0.0, 0.5, 0.3292], ["Ga", 0.1667, 0.8333, 0.3292], ["Ga", 0.0, 0.0, 0.3292], ["Ga", 0.1667, 0.3333, 0.3292], ["Ga", 0.3333, 0.6667, 0.3292], ["Ga", 0.3333, 0.1667, 0.3292], ["Ga", 0.5, 0.5, 0.3292], ["Ga", 0.6667, 0.8333, 0.3292], ["Ga", 0.5, 0.0, 0.3292], ["Ga", 0.6667, 0.3333, 0.3292], ["Ga", 0.8333, 0.6667, 0.3292], ["Ga", 0.8333, 0.1667, 0.3292], ["N", 0.1667, 0.6667, 0.3173], ["N", 0.3333, 1.0, 0.3173], ["N", 0.1667, 0.1667, 0.3173], ["N", 0.3333, 0.5, 0.3173], ["N", 0.5, 0.8333, 0.3173], ["N", 0.5, 0.3333, 0.3173], ["N", 0.6667, 0.6667, 0.3173], ["N", 0.8333, 1.0, 0.3173], ["N", 0.6667, 0.1667, 0.3173], ["N", 0.8333, 0.5, 0.3173], ["N", 0.0, 0.8333, 0.3173], ["N", 1.0, 0.3333, 0.3173], ["H", 0.3333, 1.0, 0.2983], ["H", 0.1667, 0.1667, 0.2983], ["H", 0.3333, 0.5, 0.2983], ["H", 0.5, 0.8333, 0.2983], ["H", 0.6667, 0.6667, 0.2983], ["H", 0.6667, 0.1667, 0.2983], ["H", 0.8333, 0.5, 0.2983], ["H", 0.0, 0.8333, 0.2983], ["H", 1.0, 0.3333, 0.2983], ["Ga", 0.9898, 0.4936, 0.999], ["Ga", 0.1746, 0.837, 0.9965], ["Ga", 0.0001, 0.0018, 0.999], ["Ga", 0.1604, 0.3289, 0.9981], ["Ga", 0.3268, 0.6662, 0.0074], ["Ga", 0.3326, 0.1689, 0.9981], ["Ga", 0.5009, 0.5064, 0.0076], ["Ga", 0.6667, 0.8583, 0.9986], ["Ga", 0.5192, 0.0053, 0.9999], ["Ga", 0.6642, 0.3376, 1.0], ["Ga", 0.8324, 0.6725, 0.9977], ["Ga", 0.8131, 0.1496, 0.0006], ["N", 0.159, 0.6635, 0.0118], ["N", 0.3429, 0.0038, 0.0094], ["N", 0.1681, 0.1688, 0.0114], ["N", 0.3276, 0.4979, 0.012], ["N", 0.4927, 0.8289, 0.0137], ["N", 0.4967, 0.3368, 0.0122], ["N", 0.6658, 0.6798, 0.0098], ["N", 0.8378, 0.9993, 0.0137], ["N", 0.6662, 0.1777, 0.0141], ["N", 0.8294, 0.5054, 0.0116], ["N", 0.0055, 0.8356, 0.0102], ["N", 0.9913, 0.3248, 0.0104], ["Ga", 0.1628, 0.6668, 0.0488], ["Ga", 0.3346, 0.0001, 0.047], ["Ga", 0.1665, 0.1664, 0.0477], ["Ga", 0.3304, 0.4978, 0.0499], ["Ga", 0.5014, 0.8348, 0.0497], ["Ga", 0.4997, 0.3305, 0.049], ["Ga", 0.6706, 0.6718, 0.0483], ["Ga", 0.8351, 0.0005, 0.049], ["Ga", 0.6672, 0.1683, 0.0493], ["Ga", 0.8326, 0.5006, 0.0478], ["Ga", 0.0014, 0.8342, 0.0471], ["Ga", 0.9982, 0.3316, 0.0475], ["N", 0.0, 0.5, 0.0603], ["N", 0.1667, 0.8333, 0.0603], ["N", 0.0, 0.0, 0.0603], ["N", 0.1667, 0.3333, 0.0603], ["N", 0.3333, 0.6667, 0.0603], ["N", 0.3333, 0.1667, 0.0603], ["N", 0.5, 0.5, 0.0603], ["N", 0.6667, 0.8333, 0.0603], ["N", 0.5, 0.0, 0.0603], ["N", 0.6667, 0.3333, 0.0603], ["N", 0.8333, 0.6667, 0.0603], ["N", 0.8333, 0.1667, 0.0603], ["Ga", 0.0, 0.5, 0.0968], ["Ga", 0.1667, 0.8333, 0.0968], ["Ga", 0.0, 0.0, 0.0968], ["Ga", 0.1667, 0.3333, 0.0968], ["Ga", 0.3333, 0.6667, 0.0968], ["Ga", 0.3333, 0.1667, 0.0968], ["Ga", 0.5, 0.5, 0.0968], ["Ga", 0.6667, 0.8333, 0.0968], ["Ga", 0.5, 0.0, 0.0968], ["Ga", 0.6667, 0.3333, 0.0968], ["Ga", 0.8333, 0.6667, 0.0968], ["Ga", 0.8333, 0.1667, 0.0968], ["N", 0.1667, 0.6667, 0.1087], ["N", 0.3333, 1.0, 0.1087], ["N", 0.1667, 0.1667, 0.1087], ["N", 0.3333, 0.5, 0.1087], ["N", 0.5, 0.8333, 0.1087], ["N", 0.5, 0.3333, 0.1087], ["N", 0.6667, 0.6667, 0.1087], ["N", 0.8333, 1.0, 0.1087], ["N", 0.6667, 0.1667, 0.1087], ["N", 0.8333, 0.5, 0.1087], ["N", 0.0, 0.8333, 0.1087], ["N", 1.0, 0.3333, 0.1087], ["Ga", 0.1667, 0.6667, 0.1452], ["Ga", 0.3333, 1.0, 0.1452], ["Ga", 0.1667, 0.1667, 0.1452], ["Ga", 0.3333, 0.5, 0.1452], ["Ga", 0.5, 0.8333, 0.1452], ["Ga", 0.5, 0.3333, 0.1452], ["Ga", 0.6667, 0.6667, 0.1452], ["Ga", 0.8333, 1.0, 0.1452], ["Ga", 0.6667, 0.1667, 0.1452], ["Ga", 0.8333, 0.5, 0.1452], ["Ga", 0.0, 0.8333, 0.1452], ["Ga", 1.0, 0.3333, 0.1452], ["N", 0.0, 0.5, 0.1571], ["N", 0.1667, 0.8333, 0.1571], ["N", 0.0, 0.0, 0.1571], ["N", 0.1667, 0.3333, 0.1571], ["N", 0.3333, 0.6667, 0.1571], ["N", 0.3333, 0.1667, 0.1571], ["N", 0.5, 0.5, 0.1571], ["N", 0.6667, 0.8333, 0.1571], ["N", 0.5, 0.0, 0.1571], ["N", 0.6667, 0.3333, 0.1571], ["N", 0.8333, 0.6667, 0.1571], ["N", 0.8333, 0.1667, 0.1571], ["Ga", 0.0, 0.5, 0.1936], ["Ga", 0.1667, 0.8333, 0.1936], ["Ga", 0.0, 0.0, 0.1936], ["Ga", 0.1667, 0.3333, 0.1936], ["Ga", 0.3333, 0.6667, 0.1936], ["Ga", 0.3333, 0.1667, 0.1936], ["Ga", 0.5, 0.5, 0.1936], ["Ga", 0.6667, 0.8333, 0.1936], ["Ga", 0.5, 0.0, 0.1936], ["Ga", 0.6667, 0.3333, 0.1936], ["Ga", 0.8333, 0.6667, 0.1936], ["Ga", 0.8333, 0.1667, 0.1936], ["N", 0.1667, 0.6667, 0.2055], ["N", 0.3333, 1.0, 0.2055], ["N", 0.1667, 0.1667, 0.2055], ["N", 0.3333, 0.5, 0.2055], ["N", 0.5, 0.8333, 0.2055], ["N", 0.5, 0.3333, 0.2055], ["N", 0.6667, 0.6667, 0.2055], ["N", 0.8333, 1.0, 0.2055], ["N", 0.6667, 0.1667, 0.2055], ["N", 0.8333, 0.5, 0.2055], ["N", 0.0, 0.8333, 0.2055], ["N", 1.0, 0.3333, 0.2055], ["H", 0.3333, 1.0, 0.2245], ["H", 0.1667, 0.1667, 0.2245], ["H", 0.3333, 0.5, 0.2245], ["H", 0.5, 0.8333, 0.2245], ["H", 0.6667, 0.6667, 0.2245], ["H", 0.6667, 0.1667, 0.2245], ["H", 0.8333, 0.5, 0.2245], ["H", 0.0, 0.8333, 0.2245], ["H", 1.0, 0.3333, 0.2245], ["O", 0.496, 0.9864, 0.5596], ["O", 0.341, 0.0081, 0.6094], ["Zn", 0.944, 0.7364, 0.8361], ["O", 0.5172, 0.3718, 0.61], ["O", 0.4457, 0.2454, 0.9107], ["Zn", 0.7494, 0.2605, 0.7943], ["Ba", 0.4424, 0.2514, 0.6553], ["Zn", 0.921, 0.5261, 0.7806], ["O", 0.0973, 0.1462, 0.9158], ["Zn", 0.3166, 0.9779, 0.5711], ["Ba", 0.4719, 0.895, 0.8093], ["O", 0.3822, 0.7401, 0.8554], ["Ba", 0.4323, 0.7212, 0.5742], ["O", 0.8244, 0.6743, 0.9636], ["O", 0.9719, 0.8529, 0.7243], ["Ba", 0.7701, 0.2364, 0.7344], ["Ba", 0.8226, 0.035, 0.5894], ["Zn", 0.2167, 0.0738, 0.6106], ["Ba", 0.4793, 0.574, 0.8464], ["Ba", 0.1143, 0.5473, 0.8259], ["Ba", 0.2298, 0.067, 0.8851], ["Zn", 0.6808, 0.6705, 0.5695], ["O", 0.2727, 0.4486, 0.817], ["O", 0.9578, 0.3658, 0.7909], ["Zn", 0.5062, 0.3683, 0.8818], ["N", 0.1897, 0.7865, 0.5589], ["O", 0.1347, 0.3071, 0.5577], ["N", 0.3252, 0.5413, 0.6175], ["Zn", 0.8751, 0.6409, 0.7263], ["Ba", 0.0411, 0.207, 0.8037], ["O", 0.6634, 0.3885, 0.8622], ["Zn", 0.7522, 0.9685, 0.7887], ["N", 0.4925, 0.5299, 0.5594], ["O", 0.0147, 0.72, 0.9182], ["O", 0.3097, 0.0211, 0.8014], ["O", 0.3417, 0.2917, 0.8587], ["Ba", 0.1496, 0.7336, 0.6995], ["O", 0.852, 0.5811, 0.688], ["Ba", 0.472, 0.0859, 0.9389], ["Ba", 0.5012, 0.4314, 0.941], ["N", 0.7542, 0.6815, 0.8344], ["O", 0.919, 0.9857, 0.7723], ["O", 0.0011, 0.6505, 0.6103], ["Ba", 0.8957, 0.8598, 0.9271], ["O", 0.8537, 0.2721, 0.6134], ["Zn", 0.2382, 0.353, 0.6213], ["O", 0.9903, 0.0251, 0.9656], ["N", 0.9889, 0.5835, 0.7464], ["O", 0.2924, 0.597, 0.7228], ["Ba", 0.4956, 0.8332, 0.7426], ["Ba", 0.7094, 0.6385, 0.7777], ["Zn", 0.1662, 0.5905, 0.7493], ["Ba", 0.8867, 0.7973, 0.622], ["Zn", 0.7379, 0.6616, 0.6775], ["Ba", 0.4991, 0.771, 0.9014], ["Zn", 0.8803, 0.951, 0.7377], ["O", 0.196, 0.1869, 0.6357], ["Ba", 0.1974, 0.3816, 0.8895], ["O", 0.2426, 0.5985, 0.9222], ["Ba", 0.2557, 0.7601, 0.6283], ["O", 0.7429, 0.9681, 0.9045], ["N", 0.117, 0.816, 0.8543], ["Ba", 0.0982, 0.0462, 0.6828], ["Zn", 0.8093, 0.3852, 0.9485], ["Zn", 0.0208, 0.72, 0.5761], ["Ba", 0.0028, 0.4169, 0.5799], ["Zn", 0.201, 0.7517, 0.9223], ["Zn", 0.5001, 0.5372, 0.6114], ["Zn", 0.6556, 0.4314, 0.7013], ["Ba", 0.9006, 0.452, 0.6471], ["N", 0.7274, 0.4186, 0.7995], ["O", 0.5593, 0.5027, 0.6782], ["O", 0.266, 0.278, 0.6925], ["Zn", 0.4158, 0.0621, 0.7038], ["O", 0.1397, 0.594, 0.6626], ["Zn", 0.4806, 0.359, 0.5716], ["O", 0.2906, 0.9873, 0.676], ["N", 0.9866, 0.4931, 0.9641], ["Zn", 0.9948, 0.6695, 0.9539], ["O", 0.6394, 0.3219, 0.9661], ["Ba", 0.8917, 0.508, 0.8879], ["O", 0.6717, 0.0897, 0.7765], ["O", 0.1899, 0.8232, 0.9626], ["Zn", 0.3658, 0.5606, 0.7872], ["O", 0.2857, 0.6743, 0.7786], ["O", 0.6836, 0.8474, 0.5567], ["O", 0.6734, 0.5353, 0.7319], ["Zn", 0.1435, 0.4916, 0.9498], ["O", 0.5828, 0.7777, 0.7856], ["O", 0.6595, 0.7213, 0.6046], ["O", 0.8095, 0.8455, 0.6658], ["O", 0.8291, 0.1962, 0.558], ["Zn", 0.7268, 0.4858, 0.8319], ["Zn", 0.2689, 0.8066, 0.8687], ["Ba", 0.1401, 0.8821, 0.7625], ["O", 0.4413, 0.449, 0.7763], ["Ba", 0.4028, 0.423, 0.7302], ["N", 0.7629, 0.0041, 0.7196], ["O", 0.1889, 0.356, 0.9639], ["O", 0.9995, 0.3764, 0.8654], ["O", 0.3393, 0.8981, 0.9013], ["N", 0.6629, 0.0053, 0.9763], ["Ba", 0.6137, 0.1977, 0.5913], ["Ba", 0.3113, 0.5078, 0.675], ["Ba", 0.8642, 0.141, 0.9367], ["Zn", 0.185, 0.891, 0.8223], ["Zn", 0.1653, 0.1693, 0.9495], ["O", 0.7818, 0.2991, 0.9175], ["O", 0.5884, 0.2355, 0.7007], ["N", 0.3331, 0.1611, 0.5606], ["N", 0.7805, 0.0217, 0.826], ["Ba", 0.4236, 0.2778, 0.8108], ["O", 0.0452, 0.017, 0.5923], ["O", 0.4972, 0.5358, 0.8961], ["Zn", 0.766, 0.9241, 0.6911], ["O", 0.0266, 0.7194, 0.8028], ["Ba", 0.7687, 0.1516, 0.868], ["Zn", 0.1667, 0.1642, 0.5688], ["Zn", 0.777, 0.8588, 0.8324], ["O", 0.3473, 0.9385, 0.7308], ["O", 0.8575, 0.6933, 0.5588], ["O", 0.6606, 0.3631, 0.558], ["O", 0.3319, 0.1856, 0.9642]]}, "structure_after_r2scan": {"lattice_angstrom": [[9.567, 5.524, 0.0], [-9.567, 5.524, 0.0], [0.0, 0.0, 53.673]], "sites_fractional": [["Ga", 0.9986, 0.4995, 0.5157], ["Ga", 0.1721, 0.8292, 0.5257], ["Ga", 0.0016, 0.9999, 0.517], ["Ga", 0.1643, 0.329, 0.5241], ["Ga", 0.3322, 0.6648, 0.5148], ["Ga", 0.3375, 0.1654, 0.5251], ["Ga", 0.5009, 0.502, 0.5253], ["Ga", 0.6715, 0.8339, 0.5234], ["Ga", 0.5015, 0.0012, 0.5259], ["Ga", 0.6616, 0.3336, 0.5252], ["Ga", 0.8362, 0.6693, 0.5248], ["Ga", 0.83, 0.1712, 0.5255], ["N", 0.1655, 0.6655, 0.5086], ["N", 0.3342, 0.9969, 0.5117], ["N", 0.1696, 0.1671, 0.5107], ["N", 0.329, 0.4953, 0.5106], ["N", 0.5019, 0.8336, 0.5112], ["N", 0.4977, 0.3345, 0.511], ["N", 0.6713, 0.6681, 0.5109], ["N", 0.8357, 0.0057, 0.5112], ["N", 0.6644, 0.1675, 0.5117], ["N", 0.8323, 0.5016, 0.5113], ["N", 0.0051, 0.833, 0.5115], ["N", 0.9996, 0.3324, 0.5108], ["Ga", 0.1663, 0.6684, 0.4725], ["Ga", 0.3342, 0.0004, 0.4757], ["Ga", 0.1696, 0.168, 0.4743], ["Ga", 0.3335, 0.4967, 0.4741], ["Ga", 0.5031, 0.8371, 0.4743], ["Ga", 0.4995, 0.3332, 0.4754], ["Ga", 0.6669, 0.6662, 0.4752], ["Ga", 0.8323, 0.0012, 0.4744], ["Ga", 0.6656, 0.1671, 0.4756], ["Ga", 0.8296, 0.4996, 0.4744], ["Ga", 0.0007, 0.8313, 0.4746], ["Ga", 0.9997, 0.3307, 0.4742], ["N", 0.0, 0.5, 0.4624], ["N", 0.1667, 0.8333, 0.4624], ["N", 0.0, 0.0, 0.4624], ["N", 0.1667, 0.3333, 0.4624], ["N", 0.3333, 0.6667, 0.4624], ["N", 0.3333, 0.1667, 0.4624], ["N", 0.5, 0.5, 0.4624], ["N", 0.6667, 0.8333, 0.4624], ["N", 0.5, 0.0, 0.4624], ["N", 0.6667, 0.3333, 0.4624], ["N", 0.8333, 0.6667, 0.4624], ["N", 0.8333, 0.1667, 0.4624], ["Ga", 0.0, 0.5, 0.426], ["Ga", 0.1667, 0.8333, 0.426], ["Ga", 0.0, 0.0, 0.426], ["Ga", 0.1667, 0.3333, 0.426], ["Ga", 0.3333, 0.6667, 0.426], ["Ga", 0.3333, 0.1667, 0.426], ["Ga", 0.5, 0.5, 0.426], ["Ga", 0.6667, 0.8333, 0.426], ["Ga", 0.5, 0.0, 0.426], ["Ga", 0.6667, 0.3333, 0.426], ["Ga", 0.8333, 0.6667, 0.426], ["Ga", 0.8333, 0.1667, 0.426], ["N", 0.1667, 0.6667, 0.414], ["N", 0.3333, 1.0, 0.414], ["N", 0.1667, 0.1667, 0.414], ["N", 0.3333, 0.5, 0.414], ["N", 0.5, 0.8333, 0.414], ["N", 0.5, 0.3333, 0.414], ["N", 0.6667, 0.6667, 0.414], ["N", 0.8333, 1.0, 0.414], ["N", 0.6667, 0.1667, 0.414], ["N", 0.8333, 0.5, 0.414], ["N", 0.0, 0.8333, 0.414], ["N", 1.0, 0.3333, 0.414], ["Ga", 0.1667, 0.6667, 0.3776], ["Ga", 0.3333, 1.0, 0.3776], ["Ga", 0.1667, 0.1667, 0.3776], ["Ga", 0.3333, 0.5, 0.3776], ["Ga", 0.5, 0.8333, 0.3776], ["Ga", 0.5, 0.3333, 0.3776], ["Ga", 0.6667, 0.6667, 0.3776], ["Ga", 0.8333, 1.0, 0.3776], ["Ga", 0.6667, 0.1667, 0.3776], ["Ga", 0.8333, 0.5, 0.3776], ["Ga", 0.0, 0.8333, 0.3776], ["Ga", 1.0, 0.3333, 0.3776], ["N", 0.0, 0.5, 0.3657], ["N", 0.1667, 0.8333, 0.3657], ["N", 0.0, 0.0, 0.3657], ["N", 0.1667, 0.3333, 0.3657], ["N", 0.3333, 0.6667, 0.3657], ["N", 0.3333, 0.1667, 0.3657], ["N", 0.5, 0.5, 0.3657], ["N", 0.6667, 0.8333, 0.3657], ["N", 0.5, 0.0, 0.3657], ["N", 0.6667, 0.3333, 0.3657], ["N", 0.8333, 0.6667, 0.3657], ["N", 0.8333, 0.1667, 0.3657], ["Ga", 0.0, 0.5, 0.3292], ["Ga", 0.1667, 0.8333, 0.3292], ["Ga", 0.0, 0.0, 0.3292], ["Ga", 0.1667, 0.3333, 0.3292], ["Ga", 0.3333, 0.6667, 0.3292], ["Ga", 0.3333, 0.1667, 0.3292], ["Ga", 0.5, 0.5, 0.3292], ["Ga", 0.6667, 0.8333, 0.3292], ["Ga", 0.5, 0.0, 0.3292], ["Ga", 0.6667, 0.3333, 0.3292], ["Ga", 0.8333, 0.6667, 0.3292], ["Ga", 0.8333, 0.1667, 0.3292], ["N", 0.1667, 0.6667, 0.3173], ["N", 0.3333, 1.0, 0.3173], ["N", 0.1667, 0.1667, 0.3173], ["N", 0.3333, 0.5, 0.3173], ["N", 0.5, 0.8333, 0.3173], ["N", 0.5, 0.3333, 0.3173], ["N", 0.6667, 0.6667, 0.3173], ["N", 0.8333, 1.0, 0.3173], ["N", 0.6667, 0.1667, 0.3173], ["N", 0.8333, 0.5, 0.3173], ["N", 0.0, 0.8333, 0.3173], ["N", 1.0, 0.3333, 0.3173], ["H", 0.3333, 1.0, 0.2983], ["H", 0.1667, 0.1667, 0.2983], ["H", 0.3333, 0.5, 0.2983], ["H", 0.5, 0.8333, 0.2983], ["H", 0.6667, 0.6667, 0.2983], ["H", 0.6667, 0.1667, 0.2983], ["H", 0.8333, 0.5, 0.2983], ["H", 0.0, 0.8333, 0.2983], ["H", 1.0, 0.3333, 0.2983], ["Ga", 0.9908, 0.4921, 0.9988], ["Ga", 0.1745, 0.835, 0.9965], ["Ga", 0.0003, 0.9998, 0.999], ["Ga", 0.1613, 0.3264, 0.9981], ["Ga", 0.3269, 0.6655, 0.007], ["Ga", 0.3331, 0.1663, 0.9979], ["Ga", 0.5014, 0.5051, 0.0071], ["Ga", 0.6682, 0.8581, 0.9983], ["Ga", 0.5199, 0.004, 0.9996], ["Ga", 0.6646, 0.337, 0.0001], ["Ga", 0.8342, 0.6711, 0.9974], ["Ga", 0.8138, 0.1484, 0.0003], ["N", 0.1592, 0.6621, 0.012], ["N", 0.3432, 0.0019, 0.0096], ["N", 0.1689, 0.1668, 0.0115], ["N", 0.3283, 0.4972, 0.012], ["N", 0.4936, 0.8279, 0.0136], ["N", 0.4966, 0.3356, 0.0123], ["N", 0.6669, 0.6785, 0.0098], ["N", 0.8385, 0.9986, 0.0138], ["N", 0.6669, 0.1765, 0.0141], ["N", 0.8305, 0.5043, 0.0117], ["N", 0.0059, 0.8344, 0.0104], ["N", 0.9926, 0.3234, 0.0104], ["Ga", 0.1627, 0.6667, 0.0486], ["Ga", 0.3348, 0.9999, 0.0468], ["Ga", 0.1665, 0.1661, 0.0476], ["Ga", 0.3306, 0.4978, 0.0496], ["Ga", 0.5013, 0.8347, 0.0495], ["Ga", 0.4994, 0.3304, 0.0488], ["Ga", 0.6707, 0.672, 0.048], ["Ga", 0.8352, 0.0006, 0.0489], ["Ga", 0.6672, 0.1682, 0.0491], ["Ga", 0.8329, 0.5007, 0.0477], ["Ga", 0.0014, 0.8341, 0.0469], ["Ga", 0.9982, 0.3312, 0.0472], ["N", 0.0, 0.5, 0.0603], ["N", 0.1667, 0.8333, 0.0603], ["N", 0.0, 0.0, 0.0603], ["N", 0.1667, 0.3333, 0.0603], ["N", 0.3333, 0.6667, 0.0603], ["N", 0.3333, 0.1667, 0.0603], ["N", 0.5, 0.5, 0.0603], ["N", 0.6667, 0.8333, 0.0603], ["N", 0.5, 0.0, 0.0603], ["N", 0.6667, 0.3333, 0.0603], ["N", 0.8333, 0.6667, 0.0603], ["N", 0.8333, 0.1667, 0.0603], ["Ga", 0.0, 0.5, 0.0968], ["Ga", 0.1667, 0.8333, 0.0968], ["Ga", 0.0, 0.0, 0.0968], ["Ga", 0.1667, 0.3333, 0.0968], ["Ga", 0.3333, 0.6667, 0.0968], ["Ga", 0.3333, 0.1667, 0.0968], ["Ga", 0.5, 0.5, 0.0968], ["Ga", 0.6667, 0.8333, 0.0968], ["Ga", 0.5, 0.0, 0.0968], ["Ga", 0.6667, 0.3333, 0.0968], ["Ga", 0.8333, 0.6667, 0.0968], ["Ga", 0.8333, 0.1667, 0.0968], ["N", 0.1667, 0.6667, 0.1087], ["N", 0.3333, 1.0, 0.1087], ["N", 0.1667, 0.1667, 0.1087], ["N", 0.3333, 0.5, 0.1087], ["N", 0.5, 0.8333, 0.1087], ["N", 0.5, 0.3333, 0.1087], ["N", 0.6667, 0.6667, 0.1087], ["N", 0.8333, 1.0, 0.1087], ["N", 0.6667, 0.1667, 0.1087], ["N", 0.8333, 0.5, 0.1087], ["N", 0.0, 0.8333, 0.1087], ["N", 1.0, 0.3333, 0.1087], ["Ga", 0.1667, 0.6667, 0.1452], ["Ga", 0.3333, 1.0, 0.1452], ["Ga", 0.1667, 0.1667, 0.1452], ["Ga", 0.3333, 0.5, 0.1452], ["Ga", 0.5, 0.8333, 0.1452], ["Ga", 0.5, 0.3333, 0.1452], ["Ga", 0.6667, 0.6667, 0.1452], ["Ga", 0.8333, 1.0, 0.1452], ["Ga", 0.6667, 0.1667, 0.1452], ["Ga", 0.8333, 0.5, 0.1452], ["Ga", 0.0, 0.8333, 0.1452], ["Ga", 1.0, 0.3333, 0.1452], ["N", 0.0, 0.5, 0.1571], ["N", 0.1667, 0.8333, 0.1571], ["N", 0.0, 0.0, 0.1571], ["N", 0.1667, 0.3333, 0.1571], ["N", 0.3333, 0.6667, 0.1571], ["N", 0.3333, 0.1667, 0.1571], ["N", 0.5, 0.5, 0.1571], ["N", 0.6667, 0.8333, 0.1571], ["N", 0.5, 0.0, 0.1571], ["N", 0.6667, 0.3333, 0.1571], ["N", 0.8333, 0.6667, 0.1571], ["N", 0.8333, 0.1667, 0.1571], ["Ga", 0.0, 0.5, 0.1936], ["Ga", 0.1667, 0.8333, 0.1936], ["Ga", 0.0, 0.0, 0.1936], ["Ga", 0.1667, 0.3333, 0.1936], ["Ga", 0.3333, 0.6667, 0.1936], ["Ga", 0.3333, 0.1667, 0.1936], ["Ga", 0.5, 0.5, 0.1936], ["Ga", 0.6667, 0.8333, 0.1936], ["Ga", 0.5, 0.0, 0.1936], ["Ga", 0.6667, 0.3333, 0.1936], ["Ga", 0.8333, 0.6667, 0.1936], ["Ga", 0.8333, 0.1667, 0.1936], ["N", 0.1667, 0.6667, 0.2055], ["N", 0.3333, 1.0, 0.2055], ["N", 0.1667, 0.1667, 0.2055], ["N", 0.3333, 0.5, 0.2055], ["N", 0.5, 0.8333, 0.2055], ["N", 0.5, 0.3333, 0.2055], ["N", 0.6667, 0.6667, 0.2055], ["N", 0.8333, 1.0, 0.2055], ["N", 0.6667, 0.1667, 0.2055], ["N", 0.8333, 0.5, 0.2055], ["N", 0.0, 0.8333, 0.2055], ["N", 1.0, 0.3333, 0.2055], ["H", 0.3333, 1.0, 0.2245], ["H", 0.1667, 0.1667, 0.2245], ["H", 0.3333, 0.5, 0.2245], ["H", 0.5, 0.8333, 0.2245], ["H", 0.6667, 0.6667, 0.2245], ["H", 0.6667, 0.1667, 0.2245], ["H", 0.8333, 0.5, 0.2245], ["H", 0.0, 0.8333, 0.2245], ["H", 1.0, 0.3333, 0.2245], ["O", 0.4958, 0.9838, 0.5597], ["O", 0.3373, 0.9995, 0.6089], ["Zn", 0.9556, 0.7335, 0.8377], ["O", 0.5112, 0.3647, 0.6099], ["O", 0.4497, 0.2411, 0.9113], ["Zn", 0.7618, 0.2479, 0.7961], ["Ba", 0.443, 0.2541, 0.6579], ["Zn", 0.9251, 0.5107, 0.7802], ["O", 0.0985, 0.1379, 0.9161], ["Zn", 0.3138, 0.9715, 0.5714], ["Ba", 0.4829, 0.8861, 0.8107], ["O", 0.3934, 0.7349, 0.8564], ["Ba", 0.4327, 0.7202, 0.5753], ["O", 0.8263, 0.6707, 0.9635], ["O", 0.9821, 0.8485, 0.7241], ["Ba", 0.7789, 0.2298, 0.7366], ["Ba", 0.8203, 0.0314, 0.5899], ["Zn", 0.215, 0.0677, 0.6121], ["Ba", 0.4867, 0.5666, 0.8469], ["Ba", 0.1171, 0.5385, 0.826], ["Ba", 0.2327, 0.0557, 0.886], ["Zn", 0.6783, 0.6655, 0.57], ["O", 0.2769, 0.4409, 0.8188], ["O", 0.9692, 0.3539, 0.79], ["Zn", 0.5109, 0.358, 0.8817], ["N", 0.1874, 0.778, 0.5585], ["O", 0.1307, 0.2966, 0.5573], ["N", 0.3108, 0.5292, 0.6164], ["Zn", 0.8837, 0.6372, 0.7277], ["Ba", 0.0568, 0.1989, 0.8047], ["O", 0.662, 0.3704, 0.8609], ["Zn", 0.7662, 0.9612, 0.7895], ["N", 0.4896, 0.5267, 0.5591], ["O", 0.0184, 0.712, 0.918], ["O", 0.3251, 0.0158, 0.8022], ["O", 0.3425, 0.2793, 0.8596], ["Ba", 0.1581, 0.7378, 0.7015], ["O", 0.8577, 0.5757, 0.6889], ["Ba", 0.49, 0.0867, 0.9377], ["Ba", 0.4949, 0.4231, 0.9408], ["N", 0.7634, 0.6747, 0.8366], ["O", 0.9352, 0.9795, 0.7731], ["O", 0.998, 0.6443, 0.6107], ["Ba", 0.898, 0.8528, 0.9258], ["O", 0.8524, 0.2632, 0.6144], ["Zn", 0.232, 0.3439, 0.6234], ["O", 0.9887, 0.0192, 0.9656], ["N", 0.9998, 0.5824, 0.7473], ["O", 0.3015, 0.5948, 0.7238], ["Ba", 0.5048, 0.8303, 0.7446], ["Ba", 0.7171, 0.6302, 0.7796], ["Zn", 0.1749, 0.585, 0.7506], ["Ba", 0.8762, 0.7852, 0.6227], ["Zn", 0.7451, 0.6601, 0.6801], ["Ba", 0.5036, 0.7624, 0.9023], ["Zn", 0.889, 0.9436, 0.7386], ["O", 0.1936, 0.1782, 0.6372], ["Ba", 0.2053, 0.3735, 0.8892], ["O", 0.2479, 0.5929, 0.9228], ["Ba", 0.2508, 0.7538, 0.6289], ["O", 0.7472, 0.9617, 0.9051], ["N", 0.129, 0.8178, 0.8559], ["Ba", 0.1009, 0.0454, 0.6843], ["Zn", 0.8081, 0.3813, 0.949], ["Zn", 0.0198, 0.7152, 0.5767], ["Ba", 0.0127, 0.4128, 0.5827], ["Zn", 0.2057, 0.7462, 0.922], ["Zn", 0.4889, 0.527, 0.6113], ["Zn", 0.665, 0.4282, 0.7031], ["Ba", 0.9044, 0.4444, 0.6497], ["N", 0.7431, 0.4098, 0.8003], ["O", 0.5652, 0.5008, 0.6804], ["O", 0.2682, 0.2819, 0.6936], ["Zn", 0.4242, 0.062, 0.706], ["O", 0.1431, 0.5939, 0.664], ["Zn", 0.4746, 0.3538, 0.5718], ["O", 0.2987, 0.9937, 0.6778], ["N", 0.9876, 0.4869, 0.9641], ["Zn", 0.9968, 0.6641, 0.9536], ["O", 0.639, 0.3222, 0.9666], ["Ba", 0.887, 0.4941, 0.8886], ["O", 0.6807, 0.0785, 0.7775], ["O", 0.1901, 0.8161, 0.9631], ["Zn", 0.3671, 0.5447, 0.7883], ["O", 0.2947, 0.6642, 0.7799], ["O", 0.6841, 0.8442, 0.5568], ["O", 0.6823, 0.5372, 0.7331], ["Zn", 0.1465, 0.4866, 0.9501], ["O", 0.5957, 0.7716, 0.7868], ["O", 0.6486, 0.7148, 0.6045], ["O", 0.8129, 0.8412, 0.6666], ["O", 0.8299, 0.1977, 0.5584], ["Zn", 0.7427, 0.4836, 0.8322], ["Zn", 0.2789, 0.801, 0.8691], ["Ba", 0.1442, 0.8775, 0.7645], ["O", 0.4465, 0.4356, 0.7783], ["Ba", 0.4117, 0.4198, 0.7318], ["N", 0.7692, 0.9974, 0.7212], ["O", 0.1923, 0.3509, 0.9641], ["O", 0.0006, 0.3688, 0.867], ["O", 0.3493, 0.8942, 0.902], ["N", 0.6642, 0.0047, 0.9761], ["Ba", 0.6119, 0.1971, 0.5922], ["Ba", 0.3205, 0.5151, 0.6774], ["Ba", 0.8717, 0.1402, 0.9362], ["Zn", 0.198, 0.8882, 0.8236], ["Zn", 0.1658, 0.1576, 0.9495], ["O", 0.771, 0.2855, 0.9188], ["O", 0.5988, 0.2332, 0.7026], ["N", 0.3302, 0.1544, 0.5603], ["N", 0.7974, 0.0181, 0.8265], ["Ba", 0.4389, 0.2686, 0.8133], ["O", 0.042, 0.0098, 0.5932], ["O", 0.5007, 0.5268, 0.8963], ["Zn", 0.7691, 0.9169, 0.6925], ["O", 0.0402, 0.7187, 0.8047], ["Ba", 0.7736, 0.1397, 0.8677], ["Zn", 0.1637, 0.1549, 0.5696], ["Zn", 0.792, 0.8545, 0.8337], ["O", 0.354, 0.9345, 0.7323], ["O", 0.8559, 0.6914, 0.5589], ["O", 0.6545, 0.3586, 0.558], ["O", 0.3327, 0.1774, 0.9641]]}, "definitions": "The barrier for holes is the channel's valence edge less the insulator's, and that for electrons is the insulator's conduction edge less the channel's. By our own rule, the glass's valence edge passes over one filled level for every 20 anions, which in oxides usually puts it 0.2 to 0.7 eV under the highest, and with nitrogen can put it further. Its conduction edge passes over up to as many empty levels that are spread over fewer than ten atoms.", "run_times": ["r²SCAN and HSE06 on the channel's crystal (4 atoms): 11 s on 16 vCPUs (Intel Xeon).", "melt, quench and vibrations of the glass with PET-MAD, 6 runs (111 atoms): 1,650 to 3,143 s each on 4 vCPUs (AMD EPYC).", "r²SCAN relaxation of the glass in the DFT code, 6 runs (111 atoms): 178 to 2,429 s each on 16 vCPUs (AMD EPYC, Intel Xeon).", "levels of the glass in the DFT code, once with HSE06 and twice with dielectric-dependent PBE0, 6 runs (111 atoms): 497 to 896 s each on 16 vCPUs (AMD EPYC).", "melt and quench of the insulator on the channel with PET-MAD, 10 runs (291 atoms): 720 to 1,824 s each on 16 vCPUs (AMD EPYC, Intel Xeon).", "r²SCAN relaxation of the stack in the DFT code, 10 runs (381 atoms): 644 to 1,978 s each on 16 vCPUs (AMD EPYC, Intel Xeon)."]}